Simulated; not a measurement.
{"step": "cyclo[CH2CH2CHCHCH]* → CpH* + H*", "abbreviations": {"CpH": "cyclopentadiene, C5H6"}, "face": "Mo(111)", "about": "Part of a network of reactions for the thermal atomic layer deposition of Mo on itself. The slab was cut from the crystal at rev-vdW-DF2's lattice (a = 3.149 Å), and is 9.7 Å thick, with its lowest 50% of atoms held. In rev-vdW-DF2 its surface energy is 8% above that of the lowest face that was tried, (110). In rev-vdW-DF2's tests of this slab with Cl, CO and an adatom, a finer k-mesh than the energies' moved an energy of adsorption by up to 0.03 eV (1.5%), a wider cell (where the site was the same) by 0.010 eV (0.6%), and more held layers by 0.06 eV (3.7%), where the percentages are of those energies' mean size.", "method": "Plane-wave PAW DFT in our DFT code. rev-vdW-DF2 made the structures and vibrations, from starts that learned potentials proposed, and r²SCAN+rVV10, optB88-vdW and RPBE are single points on those structures. optB88-vdW is close kin to rev-vdW-DF2, so their agreement shows little, and RPBE has no dispersion, so it binds large fragments too weakly. A star marks what is adsorbed. Each fragment is alone in its cell on a clean face, where a film that grows is crowded and rough. Energies are electronic, with no zero-point energy unless they say so. The slab is Mo84, with its lowest 42 atoms held, in a cell of 1.20 nm² by 27.5 Å, with a dipole correction. Its k-mesh is 2×2 shifted for structures and 3×3 shifted for energies, which are extrapolated from a Gaussian smearing of 0.2 eV. Each energy had a search for lower electronic states. rev-vdW-DF2's also tested for a magnet, and the other methods have spin only where it found one. Wavenumbers are with the slab held still, so by the reduced mass the stretch of a bond to one of its atoms is too low, by up to about half where that atom is much the lighter. Reactants and products are each at their lowest found, and apart, from runs that aren't among those timed here. Atoms count as bonded within 1.22 times the sum of their covalent radii plus 0.1 Å, and hollows of different stacking aren't told apart.", "search": "The learned potential PET-MAD began 18 scans and 40 guesses with the bonds half made, and refined the lowest, which it also tried at 24 other places. Another learned potential climbed from 32 copies of the lowest tops. DFT tried 4 of the lowest paths, and a lower one may exist. Moves between sites and conformers are taken to be faster than the step. One calculator jumped between all these structures, which is the likely cause of any warning on its trajectory's energy.", "known_errors": ["Against 15 barriers of small molecules on Ru, Rh, Ir and NiAl, derived from measurements (three are those of functionals that match molecular beams, one of them RPBE), the mean absolute error was 0.41 eV (46% of the mean size) in rev-vdW-DF2, 0.50 (55%) in r²SCAN+rVV10, 0.35 (39%) in optB88-vdW and 0.16 (18%) in RPBE. On average rev-vdW-DF2 put the 7 from the gas 0.56 eV (77%) too low, the 5 splittings on the surface 0.29 eV (31%) too low and the 3 recombinations 0.28 eV (22%) too high. In rev-vdW-DF2, 29 differences between them of over 0.2 eV (0.87 on average) were 58% off, and 86% had the right sign. So rev-vdW-DF2 missed our pass mark (0.2 eV and 25%, with differences under 50% off and 85% right in sign). RPBE met it. Trends between faces are barely tested. No measured case had a halogen, a precursor or a large ligand, or was on Mo or a silicide.", "A random 162 steps were searched again on PET-MAD alone, about three times as hard and from another seed. In rev-vdW-DF2 its top was over 0.1 eV lower (about 14% of a typical barrier) in 24, and that much higher in 11. Only 10 of the lower ones were converged saddles that lead to the products, and those were at most 0.5 eV lower.", "As a test of the program alone, VASP made r²SCAN+rVV10 single points on the same structures for 1099 steps of smaller fragments without spin. Its barriers differed from our DFT code's by a mean 0.004 eV (0.6% of their mean size), and by at most 0.03."], "outcome": "The top is a saddle that was converged on DFT's forces, with a negative curvature along its mode. DFT relaxations from its two sides gave the structures before and after it. Those could stop at 0.05 eV/Å, so either may be a shelf and no true minimum.", "top_above_the_reactants_eV": {"rev-vdW-DF2": 0.2, "r²SCAN+rVV10": 0.21, "optB88-vdW": 0.23, "RPBE": 0.24, "range": "0.04 eV, 18% of their mean size (0.03 eV without RPBE)"}, "reaction_energy_eV": {"rev-vdW-DF2": -0.29, "r²SCAN+rVV10": -0.35, "optB88-vdW": -0.32, "RPBE": -0.27, "range": "0.08 eV, 26% of their mean size (0.06 eV without RPBE)", "signs": "agree"}, "rates": {"about": "By transition-state theory, at kT/h over the highest in free energy of the top and the two sides, with no tunnelling, diffusion or count of equivalent paths. Where two fragments meet, a constant is per site, and is to be multiplied by both coverages. The adsorbate's atoms vibrate harmonically on a rigid slab, with imaginary modes and those under 50 cm⁻¹ raised to that, which understates the entropy of what is loosely bound.", "°C": [200, 300, 400], "forward": {"rev-vdW-DF2_zero_point_change_to_the_top_eV": -0.11, "rev-vdW-DF2_prefactor_over_the_top_at_300_°C_per_s": "6.8e+12", "log10_rate_constant_per_s": {"rev-vdW-DF2": [11.8, 12.1, 12.2], "r²SCAN+rVV10": [11.7, 12.0, 12.2], "optB88-vdW": [11.5, 11.8, 12.0], "RPBE": [11.4, 11.7, 11.9], "range": [0.4, 0.4, 0.3], "range_without_RPBE": [0.3, 0.3, 0.2]}}, "backward": {"rev-vdW-DF2_zero_point_change_to_the_top_eV": 0.0, "rev-vdW-DF2_prefactor_over_the_top_at_300_°C_per_s": "4.6e+12", "log10_rate_constant_per_s": {"rev-vdW-DF2": [7.4, 8.3, 9.0], "r²SCAN+rVV10": [6.7, 7.7, 8.5], "optB88-vdW": [6.9, 7.9, 8.6], "RPBE": [7.2, 8.2, 8.8], "range": [0.7, 0.6, 0.5], "range_without_RPBE": [0.7, 0.6, 0.5]}}}, "in_rev-vdW-DF2": {"apart": {"cyclo[CH2CH2CHCHCH]*": "C to 2 Mo (×2); H to 1 Mo (×2); C to 1 Mo (×2)", "CpH*": "C to 1 Mo (×2); C to 2 Mo (×2)", "H*": "H to 2 Mo"}, "along_the_path": {"before": {"eV_against_the_top_on_the_structures_mesh": -0.19, "parting_C8–H10_Å": 1.18, "bonded": "C to 2 Mo (×2); H to 1 Mo (×2); C to 1 Mo (×2)"}, "top": {"eV_against_the_top_on_the_structures_mesh": 0.0, "parting_C8–H10_Å": 1.55, "bonded": "C to 2 Mo (×2); C to 1 Mo (×2); H to 1 Mo"}, "after": {"eV_against_the_top_on_the_structures_mesh": -0.57, "parting_C8–H10_Å": 2.62, "bonded": "C to 2 Mo (×2); H to 1 Mo; C to 1 Mo (×2); H to 2 Mo"}}, "at_the_top": {"bonds_to_the_slab_Å": {"C1–Mo(s)": [2.23, 2.48], "C3–Mo(s)": [2.31, 2.36], "C8–Mo(s)": [2.39], "H10–Mo(s)": [1.82], "C11–Mo(s)": [2.3]}, "own_bonds_Å": {"C1–C3": 1.49, "C3–C5": 1.54, "C5–C8": 1.53, "C1–C11": 1.48, "C8–C11": 1.45}, "bader_charge_e": -1.04, "bader_charges_e": {"C1": -0.29, "C3": -0.34, "C5": 0.04, "C8": -0.11, "C11": -0.19}, "work_function_eV": {"clean": 4.27, "with_it": 3.83}, "d_band_centre_of_the_bonded_atoms_when_clean_eV": -0.12, "largest_move_of_a_slab_atom_Å": 0.13, "wavenumbers_cm-1": "905i 120 127 175 243 294 357 412 511 613 682 714 780 789 858 886 918 947 982 1014 1029 1071 1141 1154 1168 1234 1275 1314 1408 1648 2606 2804 2877 2910 3032 3082", "structure_Å": "C1 0.00 0.00 1.52; H2 0.48 0.90 2.01; C3 -1.49 -0.09 1.58; H4 -1.96 0.85 1.94; C5 -1.83 -1.36 2.40; H6 -2.74 -1.88 2.05; H7 -2.00 -1.08 3.46; C8 -0.57 -2.20 2.30; H9 -0.40 -2.96 3.08; H10 -1.03 -3.29 1.29; C11 0.52 -1.33 1.93; H12 1.54 -1.46 2.28; Mo(s) -0.63 -0.26 -0.61; Mo(s) 1.12 1.68 0.08; Mo(s) -3.19 0.20 0.06; Mo(s) 0.25 -2.74 0.12"}}, "run_times": ["a search for a fragment's poses with the learned potential PET-MAD (96 atoms): 909 s on 16 vCPUs (AMD EPYC).", "a search for a step's saddles with the learned potential PET-MAD (96 atoms): 558 s on 16 vCPUs (Intel Xeon).", "rev-vdW-DF2 search for a saddle and its ends in our DFT code, with the learned potential PET-MAD choosing the steps, 2 runs (96 atoms): 503 to 1,346 s each on 16 vCPUs (AMD EPYC).", "rev-vdW-DF2 relaxation of a slab in our DFT code (84 atoms): 71 s on 16 vCPUs (Intel Xeon).", "rev-vdW-DF2 single point on a slab in our DFT code, with a search for lower electronic states, 3 runs (84 to 96 atoms): 73 to 1,722 s each on 16 vCPUs (AMD EPYC, Intel Xeon).", "r²SCAN+rVV10 single point on a slab in our DFT code, with a search for lower electronic states, 2 runs (84 to 96 atoms): 220 to 375 s each on 16 vCPUs (AMD EPYC).", "optB88-vdW single point on a slab in our DFT code, with a search for lower electronic states, 2 runs (84 to 96 atoms): 70 to 112 s each on 16 vCPUs (AMD EPYC).", "RPBE single point on a slab in our DFT code, with a search for lower electronic states, 2 runs (84 to 96 atoms): 80 to 275 s each on 16 vCPUs (AMD EPYC, Intel Xeon).", "searches for saddles and their ends with a learned potential, and not DFT (96 atoms): 22 s on one shared H100.", "rev-vdW-DF2 force constants of an adsorbate by finite differences in our DFT code, 2 runs (96 atoms): 965 to 1,213 s each on 16 vCPUs (AMD EPYC, Intel Xeon)."]}